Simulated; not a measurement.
{"formula": "Fe2RhSi", "space_group": "F-43m", "property": "relaxed structure and formation energy", "method": {"name": "r²SCAN", "program": "dft", "known_error": "On magnetic metals in our tests, it missed measured formation enthalpies by 0.08 eV per atom and volumes by 2% on average. Its competing phases and elements may have used any of our builds. Put on one zero, their energies agreed within 0.13 meV per atom in nine of ten, but about one magnetic run in fifty ended in another state."}, "notes": ["A learned potential took the relaxation's first steps, and DFT finished it. No distortion of lower symmetry was looked for, except any that an order of spins or orbitals brings, so the crystal may be unstable against one.", "The hull is built from a list of measured and predicted phases of these elements, in the same method. Most of those were relaxed by a learned potential and then loosely by DFT, which in a few left the potential's cell as it was.", "In our tests the cohesive energies of 22 transition metals missed by 0.4 eV per atom on average, and a compound carries its elements' errors in proportion.", "The states at the Fermi level are averaged over about 0.1 eV.", "A label such as Fe1 counts that element's sites, in the structure's order.", "The formation energy is relative to ferromagnetic bcc Fe, fcc Rh and diamond Si.", "r²SCAN puts the magnetic metals Cr, Fe and Co too low in energy beside many of their compounds, so one that has been made can seem unstable, most of all where that element is among its competing phases. In our tests, the formation energies of CoSb, Co₂P, Zr₂Co, HfCo₂, FeGe, FeSi and Cr₃Si lay about 0.1 to 0.2 eV per atom above measured ones, but those of Pt's alloys with Cr or Fe (CrPt₃, FePt, FePt₃ and Fe₃Pt) lay about as far below.", "r²SCAN can give a metal moments that are too large, or that the real one lacks, and can choose the wrong order."], "structure": {"cell": {"a": 5.769}, "sites": [["Fe", "4a", 0, 0, 0], ["Fe", "4c", 0.25, 0.25, 0.25], ["Rh", "4b", 0.5, 0.5, 0.5], ["Si", "4d", 0.75, 0.75, 0.75]], "relaxed_in": "r²SCAN", "before_relaxation": {"source": "a calculated one from the Open Quantum Materials Database", "space_group": "F-43m", "cell": {"a": 5.791}, "sites": [["Fe", "4a", 0, 0, 0], ["Fe", "4c", 0.25, 0.25, 0.25], ["Rh", "4b", 0.5, 0.5, 0.5], ["Si", "4d", 0.75, 0.75, 0.75]]}}, "values": {"formation_energy_eV_per_atom": -0.406, "energy_above_hull_meV_per_atom": 59, "cohesive_energy_eV_per_atom": 5.27, "band_gap_eV": 0.0, "states_at_fermi_level_per_eV_per_atom": 0.37, "unenhanced_sommerfeld_coefficient_mJ_per_K2_per_mol_of_atoms": 0.88, "density_g_per_cm3": 8.39, "volume_Å3_per_atom": 12.0, "magnetic_order": "ferromagnetic", "kind_of_order_is_decided_in_this_method": true, "net_moment_μB_per_formula_unit": 5.1, "dimensions_of_bonding": 3, "is_polar": false, "nearest_neighbours_Å": {"Fe–Fe": 2.5, "Fe–Rh": 2.5, "Fe–Si": 2.5}, "neighbours": {"Fe1": "4 Fe at 2.50 Å, 4 Si at 2.50 Å and 6 Rh at 2.88 Å", "Fe2": "4 Rh at 2.50 Å, 4 Fe at 2.50 Å and 6 Si at 2.88 Å", "Rh": "10 Fe (4 at 2.50 and 6 at 2.88 Å) and 4 Si at 2.50 Å", "Si": "10 Fe (4 at 2.50 and 6 at 2.88 Å) and 4 Rh at 2.50 Å"}, "lowest_mixture_of_other_formulas": [{"formula": "Fe13Si2", "space_group": "C2/m", "share_of_atoms": 0.577, "formation_energy_eV_per_atom": -0.133, "structure_is_by_analogy": true}, {"formula": "Rh3Si2", "space_group": "P-3m1", "share_of_atoms": 0.385, "formation_energy_eV_per_atom": -0.858, "structure_is_from": "the Materials Project"}, {"formula": "RhSi", "space_group": "Pnma", "share_of_atoms": 0.038, "formation_energy_eV_per_atom": -0.846, "structure_is_from": "the Materials Project"}], "energy_above_that_mixture_meV_per_atom": 33}, "notes_on_the_results": {"notes": ["The crystal lies 59 meV per atom above another structure of this formula, one from our own calculations in space group P4/nmm. That structure has a formation energy of −0.466 eV per atom and 11.9 Å³ per atom, and is listed with 8 atoms in its primitive cell. On its own mesh of k-points, that structure's gap is zero in r²SCAN.", "The relaxed crystal is itself among the listed phases, one built by analogy with a form of Fe₂CoSi."]}, "run_times": {"relaxation_and_ground_state": ["The learned potential PET-OMat, first guess at the structure, which DFT may not use (4 atoms): 9 s on 4 vCPUs (AMD EPYC).", "r²SCAN single point, 16 runs: from 5 s (4 atoms, 1,024 k-points, light settings) to 54 s (16 atoms, 256 k-points, spin-polarised, light settings) on 4 vCPUs (AMD EPYC), summing to 4.2 min.", "r²SCAN single point (16 atoms, 256 k-points, spin-polarised, light settings): 16 s on 16 vCPUs (AMD EPYC).", "r²SCAN relaxation (4 atoms, 9×9×9 k-mesh, spin-polarised, 5 steps): 10 s on 4 vCPUs (AMD EPYC).", "r²SCAN relaxation, 3 runs (spin-polarised): from 12 s (4 atoms, 16×16×16 k-mesh, 5 steps) to 15 s (8 atoms, 392 k-points, 7 steps) on 16 vCPUs (AMD EPYC), summing to 39 s.", "r²SCAN single point (4 atoms, 9×9×9 k-mesh, spin-polarised, light settings): 11 s on 4 vCPUs (AMD EPYC).", "r²SCAN single point with band energies, 2 runs (4 atoms, 16×16×16 k-mesh, spin-polarised): 18 s (bands at 5 k-points) and 19 s (bands at 145 k-points) on 4 vCPUs (AMD EPYC).", "Together these used 36 vCPU-minutes."]}}